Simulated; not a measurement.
{"formula": "ZrTi4N", "space_group": "C2/c", "property": "surface energy and work function", "of": {"face": "(2 0 -1)", "termination": "half a plane of N, with ZrTi4 at 1.22 Å beneath it as cut"}, "method": {"name": "r²SCAN on a slab", "program": "dft", "known_error": "In our r²SCAN tests, work functions were 0.2 eV too low on average and up to 0.7 (37 faces of 16 crystals), and five elements' mean surface energies within 21% of measurement; compounds' are untested."}, "notes": ["The surface stress is rough: in our test on one face of a metal, it went from 0.8 to 1.9 N/m with the mesh and the thickness.", "The cut leaves half of one plane on each side, and a face that ends in a whole plane can have very different values.", "The cut breaks 25.4 Ti–Ti (2.84 to 3.16 Å), 10.1 Zr–Ti (2.99 to 3.11 Å), 7.6 Ti–N (2.06 to 2.08 Å) and 2.5 Zr–Zr (3.04 Å) bonds per nm², for the two new faces together.", "The slab is bare and stoichiometric. A learned potential (PET-OMat) chose its cut and starting positions, from which r²SCAN relaxed it. A reconstruction may have been missed, and no other thickness was tried."], "values": {"surface_energy_J_per_m2": 2.32, "work_function_eV": 4.32, "tensile_surface_stress_averaged_over_directions_N_per_m": 0.9, "outer_atoms_move_out_from_slab_middle_A": {"N": -0.37}}, "structure": {"cell": {"a": 13.365, "b": 5.224, "c": 5.7, "beta": 105.36}, "sites": [["Zr", "4e", 0, 0.1026, 0.25], ["Ti", "8f", 0.1036, 0.4129, 0.9403], ["Ti", "8f", 0.2098, 0.0725, 0.6631], ["N", "4c", 0.25, 0.25, 0]], "relaxed_in": "r²SCAN", "starting_structure": "a calculated one from the Alexandria database", "slab": {"atoms": 72, "thickness_A": 14.6, "surface_cell": {"a": 5.22, "b": 15.1, "gamma": 90.0}}}, "ground_state": {"method": "r²SCAN", "program": "dft", "energy_above_hull_meV_per_atom": 54, "magnetic_order": "none"}, "notes_on_the_results": {"notes": ["Another cut of this face gives 2.32 J/m², as the mean of its two sides."]}, "run_times": {"this_property": ["The learned potential PET-OMat, first guess at the structure, which DFT may not use (12 atoms): 9 s on 4 vCPUs (AMD EPYC).", "The learned potential PET-OMat, screening and relaxations of candidate slabs, 3 runs (at most 112 atoms): from 66 s (1 face) to 5.8 min (16 faces) on 16 vCPUs (AMD EPYC), summing to 8.1 min.", "r²SCAN relaxation in a fixed cell (24 atoms, 49 k-points, cell with vacuum, 9 steps): 4.0 min on 4 vCPUs (Intel Xeon).", "r²SCAN relaxation in a fixed cell, 2 runs (48 atoms, cell with vacuum): 53 s (28 k-points, 7 steps) and 1.7 min (21 k-points, 8 steps) on 16 vCPUs (AMD EPYC).", "r²SCAN single point, 2 runs: 3 s (12 atoms, 1,210 k-points) and 4 s (24 atoms, 110 k-points, cell with vacuum) on one H100 GPU.", "r²SCAN single point, 2 runs (48 atoms, cell with vacuum): 4.7 min (55 k-points) and 5.4 min (60 k-points) on 4 vCPUs.", "r²SCAN single point, 2 runs (24 atoms, 660 k-points): 52 s to 2.0 min each on 16 vCPUs.", "r²SCAN relaxation in a fixed cell, 3 runs (cell with vacuum): from 76 s (24 atoms, 42 k-points, 6 steps) to 3.5 min (72 atoms, 21 k-points, 7 steps) on 16 vCPUs (AMD EPYC), summing to 7.3 min.", "r²SCAN single point, 6 runs: from 40 s (12 atoms, 1,078 k-points) to 2.2 min (72 atoms, 44 k-points, cell with vacuum) on 16 vCPUs (AMD EPYC), summing to 7.0 min.", "Together these used 8.4 vCPU-hours and 8 s of an H100.", "These runs were for 6 cuts of its faces together."]}}